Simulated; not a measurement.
{"film": "amorphous In–Ga–Zn oxide (In:Ga:Zn = 5:1:3)", "defect": "an oxygen vacancy", "method": "Plane-wave PAW DFT in VASP 6.6.1, with the potentials In_d, Ga_d_GW, Zn, O and H, at 450 eV, in a periodic amorphous cell of about 72 metal atoms, made self-consistent at the one k-point (¼, ¼, ¼). Each run begins with a rough one in PBEsol, which in a charged cell gives a BRMIX warning, as it starts from neutral atoms. Every run is a single point at a structure that r²SCAN relaxed in our DFT code, in a cell that a learned potential had quenched. A defect's structure is a minimum from a search about one site. It needn't be the lowest there, nor its charge the stable one. The cell has one defect for about 100 O, and a uniform background cancels any charge. Its O are matched to the perfect film's by the least movement, which also names any vacant site, and a distance from the defect is from the nearest of that site and its H. The O K edge is the absorption of X-rays by one O's 1s electron, in the dipole approximation, as the mean of three polarisations. The cell is made self-consistent, without spin, with a whole 1s electron or half of one taken from that O and from the cell, in the meta-GGA r²SCAN or LAK. With that density held, the empty levels are found at four special k-points. A line's energy is its level, plus the cost in total energy of the whole hole in the same functional, plus one constant for each method, which puts crystalline ZnO's highest peak at 537.6 eV, the median of seven published spectra, which span 1.1 eV. Lines are Gaussians, 1 eV wide at half height, and there are no vibrations or excitations of a second electron. Everything is for 528 to 548 eV. The edge is where the cross-section first reaches 0.25 Mb, the mean energy is weighted by it, and a peak is a maximum that stands out by 3% of the highest. An initial-state shift is the depth of r²SCAN's 1s level with no hole, less the mean in the perfect cell. For that, the levels of the half of the atoms that lie furthest from the defect are aligned with the perfect cell's. The O is the hydroxyl's, or at a vacancy the one within 4 Å whose level the vacancy changes most, up or down. It's compared with the O at the same site of the perfect film. A film's spectrum would be the mean over all its O. In, Ga and Zn count as bonded to O within 2.65, 2.35 and 2.5 Å, and to H within 2.45, 2.2 and 2.25, and H to O within 1.3.", "film's_making": "The film is modelled by 6 cubic, periodic and stoichiometric cells of 168 atoms, with no surface and no hydrogen of their own. A learned potential cooled each from a melt, at 10 K/ps from 1,900 to 700 K, at no pressure. 2 more of this film's cells were dropped for beginning to crystallise. r²SCAN relaxed the cells to zero pressure, though a cube keeps a shear stress of about 1 GPa, and aged them: it put a vacancy (neutral, and +2) or a proton at each O, or a hydride beside each metal atom, relaxed, undid that and relaxed again, and kept any form that was over 0.04 eV lower with no O–O or metal–metal bond. A wider search can still find lower ones. A sputtered or ALD film isn't made so, and its structure may differ.", "known_errors": "At three sites in r²SCAN with a whole hole, a 3×3×3 mesh in place of the four k-points changed the cross-section by 1% on average, and moved the edge and peaks by at most 0.1 eV, though a faint peak can come or go. No larger cell was tried, and no second code has repeated a spectrum.", "lab_check": "Six measured peaks of crystalline β-Ga₂O₃, In₂O₃ and Mg(OH)₂ were compared with our nearest ones. On the scale that we had fixed beforehand, from the highest peaks of ZnO and MgO, r²SCAN's with a whole hole were 1.0 eV off on average, or 30% of the peaks' spacing, which misses our bar of 15%. That matched different peaks of MgO, so after seeing the spectra we set the scale here on ZnO alone. On it the miss is 0.5 eV (15%) with a whole hole in either functional, which is no fresh test. Half a hole does as well on the oxides, but gives no separate first peak in the hydroxide. The heights weren't checked, and we found no measured spectrum of a film like these or of a defect.", "series": "O K edges: oxygen vacancies in amorphous In–Ga–Zn oxide (In:Ga:Zn = 5:1:3)", "cell": {"name": "cell 4, site 110", "atoms_with_no_defect": "In40 Ga8 Zn24 O96", "side_Å": 13.02, "film's_density_g/cm³": 6.31}, "charge": "0", "metals_about_the_vacant_site_in_the_perfect_film": "In3Zn", "atoms_within_4_Å_of_the_defect_or_described_below,_by_their_numbers_in_this_cell,_xyz_in_Å": "the vacant site: 0.00 0.00 0.00; In 8: -0.77 0.38 -1.44; In 37: -1.01 -0.81 1.21; In 3: 1.59 -1.77 -1.18; Zn 48: 0.32 2.06 1.74; O 93: 0.84 -0.48 -2.63; O 157: 0.25 0.49 2.82; O 72: 2.10 -2.18 0.79; O 159: -0.01 -3.08 -0.63; O 79: -0.08 2.65 -1.76; O 166: -2.54 1.44 -1.47; O 150: -0.06 -2.37 2.26; O 108: 1.55 2.84 0.56; O 89: -2.61 -2.04 0.44; O 135: -1.62 2.59 1.47; O 116: -1.80 -1.36 -2.54; In 14: 1.47 -1.21 3.03; O 109: -2.77 -0.09 2.30; O 88: 3.45 -0.72 -1.37; In 15: -1.82 3.29 -0.60; In 28: -2.05 -3.08 -1.29", "O": "atom 89", "is": "the most changed O within 4 Å", "neighbours_(and_how_many_O_each_metal_has)": "Ga at 1.83 Å (5 O), In at 2.10 Å (5 O), In at 2.16 Å (4 O)", "from_the_defect_Å": 3.34, "in_the_perfect_film": "Ga at 1.84 Å (5 O), In at 2.10 Å (5 O), In at 2.11 Å (5 O)", "moved_from_there_Å": 0.05, "initial-state_shift_in_r²SCAN_eV": -0.33, "of_which_the_change_from_the_perfect_film_eV": -0.22, "absorption_in_the_perfect_film": {"cross-section_in_Mb_at_every_0.5_eV_from_528_eV": {"r²SCAN, whole hole": "0.00 0.00 0.00 0.00 0.00 0.01 0.04 0.12 0.29 0.49 0.63 0.63 0.71 0.91 0.97 0.88 0.85 0.91 0.83 0.80 0.83 0.80 0.71 0.60 0.53 0.51 0.47 0.42 0.37 0.33 0.29 0.28 0.28 0.30 0.32 0.31 0.32 0.33 0.34 0.35 0.36", "r²SCAN, half a hole": "0.00 0.00 0.00 0.00 0.01 0.03 0.08 0.17 0.29 0.46 0.59 0.56 0.59 0.79 0.94 0.93 0.92 0.97 1.00 1.03 1.04 1.02 0.95 0.83 0.76 0.70 0.62 0.55 0.49 0.42 0.37 0.34 0.35 0.38 0.36 0.35 0.36 0.37 0.37 0.38 0.39", "LAK, whole hole": "0.00 0.00 0.00 0.00 0.00 0.01 0.04 0.12 0.29 0.49 0.63 0.65 0.75 0.94 0.97 0.85 0.82 0.87 0.78 0.75 0.78 0.77 0.68 0.57 0.52 0.49 0.45 0.41 0.36 0.32 0.29 0.28 0.28 0.29 0.31 0.30 0.31 0.33 0.34 0.35 0.36"}, "peaks_in_eV_(and_Mb)": {"r²SCAN, whole hole": "534.9 (0.98), 536.5 (0.91), 538.0 (0.83)", "r²SCAN, half a hole": "533.1 (0.59), 535.1 (0.95), 537.9 (1.05)", "LAK, whole hole": "534.8 (0.98), 536.4 (0.87), 538.1 (0.79)"}, "edge_eV": {"r²SCAN, whole hole": 531.9, "r²SCAN, half a hole": 531.85, "LAK, whole hole": 531.89}, "mean_energy_eV": {"r²SCAN, whole hole": 538.45, "r²SCAN, half a hole": 538.74, "LAK, whole hole": 538.41}}, "absorption_with_the_defect": {"cross-section_in_Mb_at_every_0.5_eV_from_528_eV": {"r²SCAN, whole hole": "0.00 0.00 0.00 0.00 0.01 0.05 0.11 0.22 0.32 0.39 0.47 0.67 0.81 0.80 0.84 0.86 0.87 0.82 0.73 0.75 0.84 0.89 0.78 0.64 0.57 0.51 0.45 0.40 0.36 0.34 0.32 0.31 0.31 0.34 0.35 0.33 0.31 0.31 0.31 0.32 0.33", "r²SCAN, half a hole": "0.00 0.00 0.00 0.02 0.05 0.10 0.18 0.27 0.34 0.38 0.48 0.59 0.64 0.75 0.87 0.94 0.90 0.85 0.87 0.93 1.04 1.11 1.03 0.91 0.79 0.68 0.59 0.52 0.47 0.43 0.40 0.38 0.41 0.42 0.39 0.36 0.35 0.35 0.35 0.35 0.38", "LAK, whole hole": "0.00 0.00 0.00 0.00 0.02 0.05 0.11 0.22 0.32 0.40 0.50 0.70 0.81 0.79 0.83 0.85 0.84 0.76 0.69 0.72 0.81 0.86 0.75 0.62 0.56 0.51 0.45 0.39 0.34 0.32 0.31 0.30 0.30 0.33 0.35 0.33 0.31 0.30 0.30 0.31 0.32"}, "peaks_in_eV_(and_Mb)": {"r²SCAN, whole hole": "536.0 (0.87), 538.4 (0.90), 544.9 (0.35)", "r²SCAN, half a hole": "535.5 (0.94), 538.4 (1.11), 544.4 (0.43)", "LAK, whole hole": "535.3 (0.85), 538.4 (0.87), 544.9 (0.35)"}, "edge_eV": {"r²SCAN, whole hole": 531.64, "r²SCAN, half a hole": 531.37, "LAK, whole hole": 531.63}, "mean_energy_eV": {"r²SCAN, whole hole": 538.47, "r²SCAN, half a hole": 538.7, "LAK, whole hole": 538.43}}, "change_from_the_perfect_film_eV": {"edge": {"r²SCAN, whole hole": -0.27, "r²SCAN, half a hole": -0.47, "LAK, whole hole": -0.26}, "mean energy": {"r²SCAN, whole hole": 0.02, "r²SCAN, half a hole": -0.04, "LAK, whole hole": 0.02}}, "run_times": ["r²SCAN ground state, with core levels and field gradients, in VASP, 2 runs (167 to 168 atoms): 564 to 646 s each on 16 vCPUs (AMD EPYC).", "r²SCAN single point with a core hole, and its absorption at that density, in VASP, 2 runs (167 to 168 atoms): 2,307 to 2,733 s each on 16 vCPUs (AMD EPYC).", "r²SCAN single point with half a core hole, and its absorption at that density, in VASP, 2 runs (167 to 168 atoms): 1,897 to 2,143 s each on 16 vCPUs (Intel Xeon).", "LAK single point with a core hole, and its absorption at that density, in VASP, 2 runs (167 to 168 atoms): 1,782 to 2,422 s each on 16 vCPUs (AMD EPYC).", "LAK ground state, with core levels and field gradients, in VASP, 2 runs (167 to 168 atoms): 1,094 to 1,178 s each on 16 vCPUs (AMD EPYC)."]}